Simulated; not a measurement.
{"reaction": "[Zr(OH)₄(H₂O)₂] + HNO₂ ⇌ [Zr(NO₂)(OH)₃(H₂O)₂] + H₂O", "what": "Exchange of hydroxide, oxide or water for HNO₂, to give Zr(IV) with 1 × nitrite, at a net charge of 0", "ligand": {"name": "nitrite", "as_a_neutral_molecule": "HNO₂", "SMILES_without_its_movable_protons,_and_with_its_donors_numbered": "[O-:1][N:3]=[O:2]"}, "about": "An equilibrium in water at 25 °C and infinite dilution, of the sort that decides what wet etches, cleans and polishes dissolve and keep in solution. A complex here has one central atom, and is given in its lowest form found, with whatever number of bound waters that has. Ions and ligands are crossed to fill series, so many of these species would really precipitate, polymerise or react further, or form too slowly to be seen, and none of that is considered.", "series": ["Exchange of hydroxide, oxide or water for HNO₂, to give M(IV) with 1 × nitrite, at a net charge of 0", "Exchange of hydroxide, oxide or water for L, with a charge of 0, to give Zr(IV) with 1 × L, at a net charge of 0", "Exchange of hydroxide, oxide or water for HNO₂, to give Zr(IV) with n × nitrite, at a net charge of 0", "Exchange of hydroxide, oxide or water for HNO₂, to give Zr(IV) with 1 × nitrite, at a net charge of q"], "method": {"solvent": "There are two models of the water, both inside a continuum. The fuller one gives each solute 12 explicit outer waters, beyond any that are bound to its centre. The other has no outer waters. The continuum has no hydrogen bonds, and hydrates small or highly charged ions too weakly, so without outer waters a reaction that neutralises charge is often too favourable by many powers of ten.", "structures": "The learned potential OrbMol-v2, with a cheap continuum and corrections from DFT, searched the number of bound waters, the donors, the protons' places, the shape and the conformation. The lowest forms were then relaxed in B3LYP-D4 by PySCF, in C-PCM water with SMD's radii, with def2-SVP on H to F, def2-TZVP on heavier atoms (less the main groups' f functions), and diffuse functions on N, chalcogens and halogens. They were ranked by their free energy in ωB97M-V, the main method, less 8 kJ/mol for each bound water, which is our estimate of its gain from outer waters. The lowest was given outer waters, as were any close second and any likely form with one or two more bound waters, which may last only among outer ones. The lowest of those was then taken, by that method and the potential's vibrations, or by DFT's own where those were in doubt. It's used in every method. The model with no outer waters uses the form from which that cluster was begun, which needn't be its own lowest. Except under its clusters, a species is described below as it is with no outer waters.", "outer_waters": "The learned potential searched about 250 arrangements of the outer waters on that form, and B3LYP-D4 relaxed the whole of the likeliest cluster in which the solute keeps its protons and ligands. Its vibrations are from one-sided differences of DFT's forces, less the potential's estimate of their anharmonic error. A solute X has the chemical potential of X(H₂O)₁₂, less that of (H₂O)₁₂ at a twelfth of the liquid's concentration. One minimum so stands for the liquid's many arrangements. Bound waters may come off as it relaxes, which leaves more than 12 outer ones, and those further ones are subtracted at water's own chemical potential. The solute's conformation isn't searched again among the waters, so it may keep an inner hydrogen bond that they would really open. A free ligand, or an ion with only water's ligands, usually has the mean of two or three independent searches. Any CCSD(T) value with outer waters is ωB97M-V's, plus what CCSD(T) changes in the reaction without them, in which each proton is for this counted as H₃O⁺ less H₂O. There is none if a species has another form among the waters.", "free_energies": "All methods share the terms for nuclear motion: a rigid rotor with B3LYP-D4's unscaled harmonic vibrations, from differences of its forces, with Grimme's free-rotor entropy for modes under about 100 cm⁻¹. Small imaginary wavenumbers, which waters' nearly free turns often give, count as real. The terms include the spin's multiplicity and the symmetry number, which for a complex and its clusters is that of its donors on the nearest ideal polyhedron, halved if it's chiral and its ligand isn't. A linear complex has the whole molecule's, if that is larger. Other forms, conformers and orbital degeneracy aren't counted. Solutes are at 1 mol/L, and water is the pure liquid.", "stand_ins": "So it searched again, with a closed-shell element standing in for the centre, for the outer waters of [Zr(OH)₄(H₂O)₂], and for the outer waters of [Zr(NO₂)(OH)₃(H₂O)₂]. DFT relaxed both results with the real element, and the second was taken if it was clearly lower or a new form.", "energies": "Final energies are single points by PySCF, in the def2-TZVPD basis with density fitting, in SMD's continuum of water at 25 °C, with SMD18's radii for Br and I and at least 2 Å for each metal. Elements past Kr have def2's scalar-relativistic core potentials, and there is no other relativity, no spin–orbit coupling and no counterpoise correction. The second continuum is C-PCM, with 1.2 times the van der Waals radii (1.32 Å for H, and at least 2.4 Å for metals) and no surface tensions. The values in a vacuum are on the same structures. There most ions with two or more negative charges don't bind their last electrons, which only the basis holds in. CCSD(T) is a composite estimate of its basis limit in a vacuum, with ωB97M-V's solvation energy added: Hartree–Fock in quadruple zeta, MP2's correlation extrapolated from triple and quadruple zeta (both by PySCF), and Psi4's DLPNO-CCSD(T) less its local MP2 in triple zeta, with its normal cut-offs, but for a tight one on pairs and looser ones on triples. The bases are jun-cc-pV(n+d)Z for H, B to F and Al to Cl, cc-pwCVnZ for the d block, and aug-cc-pwCVnZ less its highest diffuse shell for the heavier p block, with core potentials from Cu on. The d block's outer cores and the heavier p block's d shells are correlated, and other cores are frozen. On 14 small reactions of ours, the local approximation was 0.014 eV (0.6% of their mean size) from canonical CCSD(T) on average, and at most 0.04 eV (3%), and bound every complex a little too weakly. ", "water": "With outer waters, a water molecule's chemical potential is the step from (H₂O)₁₂ to (H₂O)₁₃, by the means of about 16 searches of each. Without them, it's that of one molecule in the continuum, at 55.34 mol/L.", "properties": "Charges, spins and Wiberg's bond orders are of ωB97M-V's orbitals in SMD, in intrinsic atomic orbitals that are built on the free atoms' Hartree–Fock orbitals. The frontier levels are that calculation's too, where the lowest empty one is often a diffuse state, and the dipole is about the centre of mass.", "tests": "Of 464 species that were searched again with twice the starts, 13 came out over 14 kJ/mol lower with outer waters, which is 2.5 powers of ten in a constant, and 13 as much higher. The largest fall was 25 kJ/mol. Of 925 searches of outer waters on ions that had several, 1 ended over 25 kJ/mol above their middle one, or the lower of two. Such a stray is left out, but wouldn't be noticed in a complex with a ligand, which nearly always has only one. In 189 reactions with no outer waters, ωB97M-V/def2-QZVPPD was 2.9 kJ/mol from the main method on average (4.2% of their free energies' mean size). In 189 reactions with no outer waters, ωB97M-V by Psi4 was 0.9 kJ/mol from the main method on average (1.3% of their free energies' mean size).", "runs": "The runs below include those on rival forms, whose warnings needn't apply to the forms that are used."}, "results": [{"model": "with 12 outer waters", "equation": "[Zr(OH)₄(H₂O)₂] + HNO₂ ⇌ [Zr(NO₂)(OH)₃(H₂O)₂] + H₂O", "known_error": "We found too few measured constants of this sort to check it. As a rough guide, this is the check of our binding constants. Against 553 binding constants that were measured, or follow from measured constants, ωB97M-V's values with 12 outer waters were 2.5 powers of ten off on average (50% of their mean size), with a mean error of +1.8.", "scatter": "Independent searches of one solute's outer waters scatter by about 6 kJ/mol, which here is a standard deviation of about 1.3 in the value.", "log₁₀ K of exchange": {"ωB97M-V": 4.5, "PBE0-D3(BJ)": 3.8, "r²SCAN-D4": 3.3, "CCSD(T)": 4.0}, "agreement": "The 4 methods agree in sign, and span 1.2, or 27% of ωB97M-V's value. They share the structures and the model of the water, whose errors aren't in that spread."}, {"model": "with no outer waters", "equation": "[Zr(OH)₄(H₂O)₂] + HNO₂ ⇌ [Zr(NO₂)(OH)₃(H₂O)₂] + H₂O", "known_error": "We found too few measured constants of this sort to check it. As a rough guide, this is the check of our binding constants. Against 553 binding constants that were measured, or follow from measured constants, ωB97M-V's values with no outer waters were 9.3 powers of ten off on average (185% of their mean size), with a mean error of +9.3.", "log₁₀ K of exchange": {"ωB97M-V": 4.0, "PBE0-D3(BJ)": 5.0, "r²SCAN-D4": 4.5, "LC-ωPBE-D3(BJ)": 4.6, "CCSD(T)": 3.4}, "agreement": "The 5 methods agree in sign, and span 1.6, or 40% of ωB97M-V's value. They share the structures and the model of the water, whose errors aren't in that spread.", "in_another_continuum": {"ωB97M-V in C-PCM": 2.4}}], "free_energy's_parts_kJ_per_mol": {"ωB97M-V energy in a vacuum": -33.3, "ωB97M-V SMD solvation": -8.6, "B3LYP-D4 nuclear motion, with spin and symmetry": 19.0, "total with no outer waters": -22.8, "ωB97M-V change to the model with outer waters": -3.1, "total with 12 outer waters": -25.9}, "species": [{"species": "[Zr(OH)₄(H₂O)₂]", "spin": "singlet", "coordination_number": 6, "shape": "distorted octahedral", "opposite_each_other": ["H₂O and OH", "H₂O and OH", "OH and OH"], "bonds_to_the_centre": [{"donor": "OH", "B3LYP-D4_lengths_Å": [2.015, 2.015, 2.033, 2.061], "ωB97M-V_bond_orders": [0.83, 0.83, 0.79, 0.7]}, {"donor": "H₂O", "B3LYP-D4_lengths_Å": [2.362, 2.386], "ωB97M-V_bond_orders": [0.27, 0.25]}], "ωB97M-V_charges_e": {"Zr": 1.71, "H₂O, on average": 0.15, "OH, on average": -0.51}, "most_positive_proton": {"on": "O", "ωB97M-V_charge_e": 0.434, "B3LYP-D4_bond_length_Å": 0.97}, "ωB97M-V_levels_eV": {"highest filled": -10.62, "lowest empty": 0.563}, "ωB97M-V_dipole_D": 12.21, "ωB97M-V_SMD_solvation_energy_kJ_per_mol": -176.8, "CCSD_T1_diagnostic": 0.0161, "B3LYP-D4_zero_point_energy_kJ_per_mol": 250.1, "symmetry_number": 2, "searched": {"relaxations by the learned potential": 264, "constitutions ranked by DFT": 14, "forms that DFT began to relax": 6}, "other_forms": [{"form": "[Zr(OH)₄(H₂O)]", "spin": "singlet", "shape": "trigonal bipyramidal", "donors": {"OH": 4, "H₂O": 1}, "free_energy_above_it_with_no_outer_waters_kJ_per_mol": {"ωB97M-V": 7.4, "PBE0-D3(BJ)": 0.7, "r²SCAN-D4": 7.3, "LC-ωPBE-D3(BJ)": 3.1}}, {"form": "[Zr(OH)₄(H₂O)₃]", "spin": "singlet", "shape": "capped octahedral", "donors": {"H₂O": 3, "OH": 4}, "free_energy_above_it_with_no_outer_waters_kJ_per_mol": {"ωB97M-V": 27.1, "PBE0-D3(BJ)": 32.0, "r²SCAN-D4": 24.3, "LC-ωPBE-D3(BJ)": 34.2}}], "its_clusters_with_outer_waters": [{"hydrogen_bonds_given_to_the_outer_waters": 7, "hydrogen_bonds_taken_from_them": 5, "ωB97M-V_charge_on_them_e": 0.01, "B3LYP-D4_bonds_to_the_centre_Å": {"OH": [2.018, 2.043, 2.054, 2.1], "H₂O": [2.294, 2.315]}, "ωB97M-V_chemical_potential_less_that_with_no_outer_waters_kJ_per_mol": -18.4}, {"hydrogen_bonds_given_to_the_outer_waters": 7, "hydrogen_bonds_taken_from_them": 4, "ωB97M-V_charge_on_them_e": 0.1, "B3LYP-D4_bonds_to_the_centre_Å": {"OH": [2.018, 2.028, 2.04, 2.074], "H₂O": [2.307, 2.366]}, "ωB97M-V_chemical_potential_less_that_with_no_outer_waters_kJ_per_mol": -4.7}, {"hydrogen_bonds_given_to_the_outer_waters": 8, "hydrogen_bonds_taken_from_them": 7, "ωB97M-V_charge_on_them_e": -0.05, "B3LYP-D4_bonds_to_the_centre_Å": {"OH": [2.003, 2.031, 2.077, 2.115], "H₂O": [2.304, 2.339]}, "ωB97M-V_chemical_potential_less_that_with_no_outer_waters_kJ_per_mol": -9.5}]}, {"species": "HNO₂", "spin": "singlet", "the_ligands'_movable_protons_are_on": {"O": 1}, "most_positive_proton": {"on": "O", "ωB97M-V_charge_e": 0.441, "B3LYP-D4_bond_length_Å": 0.979}, "ωB97M-V_most_negative_donor's_charge_e": -0.44, "ωB97M-V_levels_eV": {"highest filled": -10.624, "lowest empty": 0.351}, "ωB97M-V_dipole_D": 3.28, "ωB97M-V_SMD_solvation_energy_kJ_per_mol": -12.7, "CCSD_T1_diagnostic": 0.0198, "B3LYP-D4_zero_point_energy_kJ_per_mol": 52.6, "symmetry_number": 1, "searched": {"relaxations by the learned potential": 132, "constitutions ranked by DFT": 2, "forms that DFT began to relax": 3}, "its_clusters_with_outer_waters": [{"hydrogen_bonds_given_to_the_outer_waters": 1, "hydrogen_bonds_taken_from_them": 2, "ωB97M-V_charge_on_them_e": 0.11, "ωB97M-V_chemical_potential_less_that_with_no_outer_waters_kJ_per_mol": 16.2}, {"hydrogen_bonds_given_to_the_outer_waters": 1, "hydrogen_bonds_taken_from_them": 1, "ωB97M-V_charge_on_them_e": 0.12, "ωB97M-V_chemical_potential_less_that_with_no_outer_waters_kJ_per_mol": 8.2}, {"hydrogen_bonds_given_to_the_outer_waters": 1, "hydrogen_bonds_taken_from_them": 1, "ωB97M-V_charge_on_them_e": 0.12, "ωB97M-V_chemical_potential_less_that_with_no_outer_waters_kJ_per_mol": 6.4}]}, {"species": "[Zr(NO₂)(OH)₃(H₂O)₂]", "spin": "singlet", "coordination_number": 6, "shape": "distorted octahedral", "opposite_each_other": ["H₂O and OH", "H₂O and OH", "O of NO₂ and OH"], "bonds_to_the_centre": [{"donor": "O of NO₂", "B3LYP-D4_lengths_Å": [2.296], "ωB97M-V_bond_orders": [0.36]}, {"donor": "OH", "B3LYP-D4_lengths_Å": [1.987, 1.989, 1.993], "ωB97M-V_bond_orders": [0.9, 0.9, 0.86]}, {"donor": "H₂O", "B3LYP-D4_lengths_Å": [2.284, 2.338], "ωB97M-V_bond_orders": [0.33, 0.28]}], "ωB97M-V_charges_e": {"Zr": 1.71, "NO₂": -0.65, "H₂O, on average": 0.14, "OH, on average": -0.45}, "most_positive_proton": {"on": "O", "ωB97M-V_charge_e": 0.44, "B3LYP-D4_bond_length_Å": 0.971}, "ωB97M-V_levels_eV": {"highest filled": -9.771, "lowest empty": 0.618}, "ωB97M-V_dipole_D": 11.35, "ωB97M-V_SMD_solvation_energy_kJ_per_mol": -167.3, "CCSD_T1_diagnostic": 0.0186, "B3LYP-D4_zero_point_energy_kJ_per_mol": 247.0, "symmetry_number": 1, "searched": {"relaxations by the learned potential": 176, "constitutions ranked by DFT": 32, "forms that DFT began to relax": 9}, "other_forms": [{"form": "[Zr(NO₂)(OH)₃(H₂O)]", "spin": "singlet", "shape": "octahedral", "donors": {"O of NO₂": 2, "OH": 3, "H₂O": 1}, "free_energy_above_it_with_no_outer_waters_kJ_per_mol": {"ωB97M-V": -2.1, "PBE0-D3(BJ)": -0.1, "r²SCAN-D4": 1.9, "LC-ωPBE-D3(BJ)": -3.7}}, {"form": "[Zr(NO₂)(OH)₃(H₂O)₃]", "spin": "singlet", "shape": "capped octahedral", "donors": {"O of NO₂": 1, "H₂O": 3, "OH": 3}, "free_energy_above_it_with_no_outer_waters_kJ_per_mol": {"ωB97M-V": 24.3, "PBE0-D3(BJ)": 33.6, "r²SCAN-D4": 24.1, "LC-ωPBE-D3(BJ)": 32.5}}], "B3LYP-D4_harmonic_wavenumbers_cm⁻¹": "33 53 76 90 113 123 133 138 151 159 172 173 190 205 214 231 257 278 304 320 325 344 366 381 526 556 570 577 618 792 880 1225 1440 1570 1571 3277 3748 3790 3825 3829 3831 3842", "B3LYP-D4_atoms_Å": "Zr 0.000 0.000 0.000; O -0.612 -0.884 -2.029; N -0.861 -0.551 -3.230; O -0.838 0.658 -3.478; O 1.955 0.304 -1.245; O -1.870 -0.109 0.669; O 0.693 -1.807 0.448; O 0.817 1.113 1.438; O -0.477 1.914 -1.152; H -0.597 1.672 -2.109; H 2.177 1.196 -1.558; H 2.773 -0.062 -0.870; H -2.575 0.553 0.647; H 0.877 -2.595 -0.080; H 1.704 1.499 1.466; H 0.154 2.650 -1.109", "forms_compared_with_outer_waters": {"about": "Each is from its own search, and as DFT left it. Their free energies are by ωB97M-V and the learned potential's vibrations, and are unsure by about 10 kJ/mol. ", "forms": [{"form": "[Zr(NO₂)(OH)₃(H₂O)₂]", "spin": "singlet", "shape": "octahedral", "donors": {"O of NO₂": 1, "H₂O": 2, "OH": 3}, "free_energy_kJ_per_mol": 0}, {"form": "[Zr(NO₂)(OH)₃(H₂O)]", "spin": "singlet", "shape": "octahedral", "donors": {"O of NO₂": 2, "OH": 3, "H₂O": 1}, "free_energy_kJ_per_mol": 25}]}, "its_clusters_with_outer_waters": [{"hydrogen_bonds_given_to_the_outer_waters": 7, "hydrogen_bonds_taken_from_them": 5, "ωB97M-V_charge_on_them_e": 0.17, "B3LYP-D4_bonds_to_the_centre_Å": {"O of NO₂": [2.298], "OH": [1.966, 1.999, 2.059], "H₂O": [2.249, 2.297]}, "ωB97M-V_chemical_potential_less_that_with_no_outer_waters_kJ_per_mol": -12.8}], "the_first_cluster's_B3LYP-D4_atoms_Å": "Zr 0.000 0.000 0.000; O -0.540 -0.297 -2.213; N -1.697 0.006 -2.673; O -1.960 -0.499 -3.760; O 2.050 -0.260 -1.004; O -1.902 0.224 0.444; O 0.120 -2.052 0.117; O 0.818 0.569 1.732; O 0.315 2.102 -0.734; H 0.406 2.243 -1.717; H 2.504 0.492 -1.458; H 2.736 -0.697 -0.435; H -2.723 -0.238 0.151; H 0.362 -2.502 -0.721; H 1.757 0.846 1.808; H 1.114 2.531 -0.329; O 0.525 -2.914 -2.556; H 1.458 -2.887 -2.818; H 0.202 -2.000 -2.700; O 3.589 1.136 1.954; H 3.571 0.950 2.924; H 3.790 0.271 1.530; O -4.058 -1.320 -0.309; H -4.249 -1.319 -1.272; H -3.505 -2.119 -0.141; O 3.274 1.891 -2.151; H 3.238 2.444 -1.334; H 4.206 1.844 -2.415; O 0.865 2.478 -3.338; H 1.807 2.272 -3.138; H 0.546 1.723 -3.856; O -4.649 -1.270 -3.080; H -5.342 -0.623 -3.283; H -3.841 -0.911 -3.497; O 1.929 -2.934 1.887; H 1.972 -3.902 1.879; H 1.215 -2.680 1.235; O 3.279 0.414 4.591; H 3.995 -0.140 4.938; H 2.531 -0.212 4.410; O -2.288 -3.324 0.419; H -1.412 -2.864 0.334; H -2.218 -4.100 -0.157; O 2.677 3.052 0.238; H 2.834 3.956 0.546; H 3.033 2.448 0.936; O 1.119 -1.122 3.867; H 0.871 -0.490 3.148; H 1.432 -1.898 3.353; O 3.802 -1.353 0.735; H 3.235 -2.026 1.193; H 4.600 -1.817 0.441"}], "run_times": ["a search by a learned potential (OrbMol-v2, with a cheap continuum), with single points by B3LYP-D4 in C-PCM water in PySCF, 3 runs (3 to 21 atoms): 18 to 189 s each on 8 vCPUs (AMD EPYC).", "relaxation of the likeliest forms by B3LYP-D4 in C-PCM water, in PySCF, 2 runs (18 to 19 atoms): 296 to 637 s each on 8 vCPUs (Intel Xeon).", "a search by a learned potential (OrbMol-v2, with a cheap continuum), with single points and forces by B3LYP-D4 in C-PCM water in PySCF, 2 runs (21 to 22 atoms): 198 to 462 s each on 8 vCPUs (AMD EPYC, Intel Xeon).", "relaxation of the likeliest forms by B3LYP-D4 in C-PCM water, in PySCF, 2 runs (3 to 4 atoms): 17 to 90 s each on 4 vCPUs (AMD EPYC, Intel Xeon).", "vibrations by B3LYP-D4 in C-PCM water, in PySCF, 3 runs (3 to 12 atoms): 5 to 289 s each on 4 vCPUs (AMD EPYC).", "def2-TZVPD single points in PySCF, in four functionals in SMD water, and in ωB97M-V also in C-PCM and a vacuum, 12 runs (3 to 19 atoms): 11 to 546 s each on 4 vCPUs (AMD EPYC, Intel Xeon).", "vibrations by B3LYP-D4 in C-PCM water, in PySCF, 5 runs (13 to 19 atoms): 159 to 428 s each on 16 vCPUs (AMD EPYC, Intel Xeon).", "a search for forms with more bound waters by a learned potential (OrbMol-v2, with a cheap continuum), with single points by B3LYP-D4 in C-PCM water in PySCF, 2 runs (21 to 22 atoms): 81 to 101 s each on 8 vCPUs (Intel Xeon).", "a search of outer waters by a learned potential (OrbMol-v2, with a cheap continuum), 8 runs (40 to 52 atoms): 380 to 1,331 s each on 32 vCPUs (AMD EPYC, Intel Xeon).", "relaxation with outer waters by B3LYP-D4 in C-PCM water, in PySCF, 13 runs (40 to 52 atoms): 351 to 2,148 s each on 16 vCPUs (AMD EPYC, Intel Xeon).", "a search of outer waters by a learned potential (OrbMol-v2, with a cheap continuum), with a closed-shell stand-in for the centre, 5 runs (49 to 52 atoms): 634 to 1,561 s each on 32 vCPUs (AMD EPYC, Intel Xeon).", "vibrations with outer waters by B3LYP-D4 in C-PCM water, in PySCF, 11 runs (40 to 52 atoms): 745 to 2,276 s each on 32 vCPUs (AMD EPYC, Intel Xeon).", "def2-TZVPD single points in PySCF, in three functionals in SMD water, 5 runs (49 to 52 atoms): 867 to 1,079 s each on 16 vCPUs (AMD EPYC, Intel Xeon).", "def2-TZVPD single points in PySCF, in three functionals in SMD water, 3 runs (40 atoms): 802 to 1,030 s each on 8 vCPUs (AMD EPYC, Intel Xeon)."]}